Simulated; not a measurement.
{"formula": "Ta2Ru3Zn", "space_group": "P4/mmm", "property": "orbital make-up of the electronic states", "method": {"name": "r²SCAN, with Löwdin's projections of the states", "program": "our DFT code", "known_error": "In our tests on 61 crystals, our DFT code and VASP agreed within 0.05 eV on a centre and 1 point on a share nine times in ten, but another choice of orbitals often changes a share by 10 to 60% of itself, and typically moves a centre by 0.1 eV, or by 0.3 for an early metal's d and 0.7 for a metal's p."}, "notes": ["Our DFT code projects the states on free atoms' orbitals, made orthogonal by Löwdin's method, and our own script averages over energy, so counts and shares are approximate.", "A shell's centre is the mean energy of the middle 80% of its filled states, over all its element's atoms, and its marks are the means around their 10% and 90% points. Its count includes its share of the bonds, so a formally empty shell has one too.", "In our tests against measurement (in arXiv:1505.05245 and arXiv:2007.11150), r²SCAN put the d states of Zn and Cd 1.6 to 3.2 eV too high.", "Energies are from the Fermi level, and states are counted down to −12 eV, or −17 for Ta 5d and Zn 3d. A shell may have gaps between its marks, so its centre is a mean and needn't be a level. Weight in a distant band can pull a mark far out, and the centre too.", "Densities of states are of both spins, and are converged to about 5%, except beside narrow peaks and in dips. Those at the Fermi level are averaged over about 0.1 eV, so beside a steep edge they take in its tail.", "The rest of the states lies in shells that aren't named, such as most elements' outer s, or in no orbital, as between the atoms. Most metals' empty p shells aren't projected on, so their neighbours' counts and shares take in part of that weight.", "These states are calculated without spin–orbit coupling, which would split Ta 5d."], "structure": {"cell": {"a": 3.148, "c": 9.09}, "sites": [["Ta", "2g", 0, 0, 0.1808], ["Ru", "1c", 0.5, 0.5, 0], ["Ru", "2h", 0.5, 0.5, 0.3337], ["Zn", "1b", 0, 0, 0.5]], "relaxed_in": "r²SCAN", "starting_structure": "a calculated one from the Alexandria database"}, "values": {"filled_shells": {"Ta 5d": {"electrons_per_atom": 3.8, "centre_eV": -3.86, "lower_mark_eV": -5.8, "upper_mark_eV": -1.7}, "Ru 4d": {"electrons_per_atom": 7.4, "centre_eV": -3.3, "lower_mark_eV": -5.5, "upper_mark_eV": -1.5}, "Zn 3d": {"electrons_per_atom": 10.0, "centre_eV": -7.48, "lower_mark_eV": -7.7, "upper_mark_eV": -6.7}}, "states_at_the_fermi_level_per_eV_per_atom": 0.27, "mean_states_per_eV_per_atom_in_ranges_from_the_fermi_level": {"−1.5 to 0 eV": 0.35, "−0.3 to 0 eV": 0.16, "0 to 0.3 eV": 0.69, "0 to 1.5 eV": 0.99}, "shares_at_the_fermi_level_percent": {"Ru 4d": 61, "Ta 5d": 33, "the rest": 6}, "states_at_the_fermi_level_per_eV_per_atom_of_its_element": {"Ta 5d": 0.27, "Ru 4d": 0.33, "Zn 3d": 0.006}}, "ground_state": {"method": "r²SCAN", "program": "our DFT code", "energy_above_hull_meV_per_atom": 0, "magnetic_order": "none"}, "notes_on_the_results": {"notes": ["Within 1.5 eV of the Fermi level the density of states, per eV and atom and averaged over about 0.1 eV, is highest (1.28) at +0.40 eV. Within 1.5 eV of the Fermi level it is lowest (0.15) at −0.15 eV."]}, "run_times": {"this_property": ["Our DFT code, r²SCAN single point with density of states (6 atoms, 484 k-points, 3,528-point k-mesh for the density of states): 29 s on 4 vCPUs (AMD EPYC)."]}}